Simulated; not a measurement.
{"material": "amorphous As₂₈Sb₁₀Te₃₈Se₂₄", "nominal_atomic_percent": {"As": 28.0, "Sb": 10.0, "Se": 24.0, "Te": 38.0}, "how_its_cells_were_made": "A learned potential (a NEP) cooled 6 melts of about 100 atoms (starting temperature 1200 K) at 0.7 K/ps, under 0.3 GPa, and another, PET-MAD, annealed them. VASP, in r²SCAN+rVV10 without spin, then relaxed each glass's atoms and volume at 0 K. The melts were cooled under a load, which was chosen to bring six trial glasses near their measured densities. So fast a quench leaves more disorder than a real glass has, and the composition may really crystallise or unmix.", "cell": "Number 1 of 6. One cell's values scatter about the glass's.", "atoms_in_the_cell": {"As": 28, "Sb": 10, "Se": 24, "Te": 38}, "structure": {"method": "A learned potential's quench, last relaxed in r²SCAN+rVV10 by our DFT code.", "cubic_cell_side_angstrom": 14.662, "positions_angstrom": {"As": [[11.41, 2.35, 5.03], [3.07, 11.49, 1.46], [2.6, 7.77, 8.98], [9.28, 1.6, 8.46], [8.82, 11.48, 14.52], [0.81, 5.11, 14.04], [13.09, 4.47, 13.47], [4.81, 8.2, 6.16], [10.36, 0.93, 2.38], [13.54, 1.54, 3.95], [6.54, 11.17, 0.86], [7.03, 3.94, 1.63], [2.76, 10.82, 6.5], [9.88, 8.68, 5.87], [5.42, 3.89, 11.65], [10.74, 9.65, 2.95], [12.8, 14.08, 9.88], [7.49, 10.83, 7.48], [4.6, 9.21, 8.45], [0.68, 14.04, 6.48], [6.14, 14.61, 7.25], [8.79, 0.51, 0.49], [9.4, 7.54, 8.04], [14.18, 13.55, 1.24], [8.25, 9.35, 9.31], [9.12, 8.99, 14.57], [11.48, 9.14, 0.62], [2.3, 13.05, 13.31]], "Sb": [[5.69, 11.06, 11.9], [12.51, 6.66, 4.14], [6.5, 4.17, 7.33], [10.88, 11.02, 9.68], [0.69, 11.11, 10.05], [3.69, 0.57, 10.41], [1.85, 3.96, 10.26], [12.5, 3.83, 9.63], [10.04, 6.11, 12.84], [0.88, 8.98, 13.08]], "Se": [[11.59, 8.15, 9.05], [2.7, 9.98, 11.47], [13.06, 9.28, 3.77], [12.97, 12.11, 8.38], [9.6, 8.56, 12.2], [8.19, 11.95, 12.27], [4.72, 5.53, 13.33], [2.17, 0.84, 5.27], [13.57, 9.65, 11.59], [3.55, 2.41, 12.29], [9.93, 6.6, 4.54], [12.48, 4.23, 6.15], [10.56, 13.68, 10.56], [1.48, 14.2, 11.35], [0.91, 9.28, 8.08], [13.2, 14.05, 4.89], [12.49, 6.11, 11.84], [6.73, 1.66, 8.95], [13.39, 12.62, 13.86], [1.41, 6.48, 12.18], [4.39, 4.93, 9.73], [2.21, 1.91, 8.69], [9.83, 11.44, 7.27], [5.73, 9.5, 13.98]], "Te": [[11.63, 14.58, 13.3], [4.87, 12.09, 5.04], [0.31, 6.96, 1.24], [0.27, 2.89, 5.79], [6.74, 6.1, 0.11], [6.6, 0.34, 2.08], [9.34, 3.94, 7.21], [0.53, 10.99, 1.4], [12.47, 1.39, 0.84], [5.2, 2.29, 0.7], [10.79, 12.25, 3.12], [2.9, 6.45, 6.69], [12.42, 1.34, 8.08], [6.96, 6.76, 5.89], [3.17, 7.47, 1.22], [8.67, 5.15, 10.56], [11.71, 6.55, 1.18], [2.75, 12.68, 8.28], [0.75, 11.83, 5.07], [12.47, 8.72, 6.55], [2.75, 3.47, 2.4], [8.26, 0.27, 5.79], [0.15, 5.3, 8.4], [4.89, 13.52, 13.18], [14.03, 2.64, 11.74], [7.56, 9.63, 2.74], [9.81, 2.61, 10.97], [1.72, 0.24, 0.47], [6.06, 2.68, 4.95], [10.2, 3.47, 2.96], [3.36, 13.55, 3.21], [8.6, 2.97, 14.31], [6.2, 7.93, 10.08], [8.06, 12.16, 4.02], [6.84, 12.79, 9.09], [3.58, 9.46, 3.08], [0.52, 4.79, 3.51], [4.69, 4.91, 3.78]]}}, "density": {"method": "The volume that VASP's r²SCAN+rVV10 gave after the learned potential's quench.", "known_error": "It was about 4% under the measured density in 32 chalcogenide glasses and films.", "g_per_cm3": 5.3}, "thermal_conductivity": {"method": "Calculated by the harmonic theory of Allen and Feldman, in r²SCAN+rVV10 without spin, by our plane-wave PAW DFT code. That relaxed the cell's atoms again at its volume, to 0.003 eV/Å, and found its force constants by perturbation theory, at 300 eV and Γ. They were interpolated to 4×4×4 wavevectors. The long-ranged forces of the Born charges are left out in this cell, where the filled and empty levels at that k-point, which may be a defect's, lie within 0.5 eV, and the levels there are smeared by 0.05 eV. A mode's diffusivity sums its couplings to the others by the heat flux, and we gave that sum's delta function a Gaussian's standard deviation of 0.32 meV, which is four spacings of the lower half of the modes. The modes have Bose–Einstein statistics, and the structure is frozen at every temperature. Anharmonicity, the long free paths of sound waves, any electrons' heat and a film's interfaces are left out.", "known_error": "It usually reads low, and it failed its check on changes. For about 35 chalcogenide glasses and films at room temperature, it gave a median of about 0.75 of the measured value, and 0.6 to 1.15 for eight in ten. Most bulk selenides read about 0.7, as did Ge₂Sb₂Te₅, the best-measured film, while one laboratory's films and two Te-rich glasses mostly read high. It followed the changes among bulk Ge–Ga–Se glasses, but among like tellurides it did worse than assuming none. Other temperatures are unchecked, and many such glasses soften or crystallise below 600 K.", "cautions": ["Some of these results are doubtful; see the notes after them."], "at_300_k_w_per_m_k": 0.155, "along_x_y_and_z_at_300_k_w_per_m_k": [0.155, 0.155, 0.154], "by_temperature_w_per_m_k": {"100 K": 0.145, "150 K": 0.151, "200 K": 0.153, "250 K": 0.154, "300 K": 0.155, "400 K": 0.155, "500 K": 0.156, "600 K": 0.156}, "notes_on_the_results": {"cautions": ["In this cell, some interpolated modes away from Γ are imaginary, and are left out."]}}, "run_times": ["r²SCAN+rVV10 relaxation, perturbation theory and Allen–Feldman sums in our DFT code (100 atoms): 1,089 s on 16 vCPUs (AMD EPYC)."]}